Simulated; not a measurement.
{"molecule": "TaF5(OMe2)", "what": "How (dimethyl ether)pentafluorotantalum ionises, takes up an electron and breaks into ions, in the gas", "formula": "C2H6F5OTa", "ligands": {"OMe2": "dimethyl ether"}, "about": "Each species is calculated as one molecule in vacuum, in its lowest form found. Molecules are chosen to fill series, and some have never been made.", "series": ["The ions of TaF5L (L neutral), in the gas", "Ions by the loss of F from TaF5L (L neutral), in the gas", "Ions by the loss of L from TaF5L (L neutral), in the gas"], "method": {"program": "PySCF 2.15.1, with density fitting. Our own code converges most of its orbitals, by direct minimisation, moves the atoms, and does some of its sums in a faster order.", "structures": "Relaxed in ωB97X-D3(BJ) and def2-TZVP (def2-SVP on C and H past 12 atoms), with core potentials beyond Kr, and with diffuse s and p functions for an anion. Differences of its forces gave the harmonic vibrations. Hirshfeld's charges and spins rest on spherical, spin-restricted Hartree–Fock atoms in their ground configurations, with fractional fillings.", "search": "A neutral's shapes, conformers and spins were searched with the learned potential OrbMol-v2, and then with DFT. Each ion was relaxed in its likely spins, first in def2-SVP, from the neutral's structure, from forms that the potential proposed and, with up to 8 atoms, from stretched and bent ones. It's the lowest form that any start reached, even if its bonds changed. Other isomers weren't searched for, and may lie lower. For TaF5(OMe2)⁺, a low form with other bonds that the search had passed over was then tried in ωB97M-V. Whatever its spin, such a further form is given only if, with the shared terms, it's over 0.05 eV below the first in ωB97M-V, and below it in another functional too.", "energies": "Differences of single points on those structures, with all electrons and scalar relativity (X2C), in x2c-TZVPPall with diffuse s, p and d functions (on H, x2c-TZVPall with a diffuse s). Each electronic state is the lowest found in ωB97X-D3(BJ), and the other methods start from it. Open shells are unrestricted, and so is a singlet where that was found to lower it. The main method is ωB97M-V, whose VV10 term is added after convergence, and B2GP-PLYP is a double hybrid. Each species has the spin that is lowest in ωB97M-V, unless all three other functionals put another lower. PBE0, and r²SCAN more so, tend to spread a hole or an extra electron too widely, which makes such ions too stable. An anion counts only if it holds its electron, in ωB97M-V and at its own structure, since the energy of one that doesn't depends on the basis.", "shared_terms": "Every method's value includes the same spin–orbit shift, from two-component X2C with Boettger's screening, in a split-valence basis, with 30% exact and 70% non-collinear Slater exchange, whose spin part is scaled where a transition metal's spin would otherwise change. In tests that scaling itself lowered a state by up to 0.14 eV (2% of an ionisation energy), and which states had it isn't recorded. The shift can also miss much of a degenerate level's lowering, which matters most in small radicals of heavy metals. Adiabatic values and thresholds are for 0 K, with the same unscaled zero-point energies. Vertical ones have none. An affinity is positive where the anion lies below the neutral.", "neutrals_whose_search_was_refined_in_PBE0-D3(BJ)_in_dft": ["TaF5(OMe2)", "TaF5", "Me2O"]}, "checks_against_measurements": ["On 24 measured vertical ionisation energies of transition metals' compounds (d⁰ and d¹⁰ halides and oxides, metallocenes and two carbonyls), ωB97M-V is off by a mean of 0.22 eV (2.3%), which passes the limit of 5% that was set beforehand, as do its trends. It had no case like this one, so this counts as unchecked.", "On 23 measured adiabatic ionisation energies of transition metals' compounds (small oxides, carbonyls, Cp compounds and three monofluorides), ωB97M-V is off by a mean of 0.22 eV (2.9%), which passes the limit of 5% that was set beforehand, as do its trends. It had no case like this one, so this counts as unchecked.", "On 36 measured adiabatic electron affinities of transition metals' compounds (mostly oxides and carbonyls, with only two halides), ωB97M-V is off by a mean of 0.20 eV (9.8%), which passes the limit of 12% that was set beforehand, as do its trends. It had no case like this one, so this counts as unchecked.", "On 14 measured vertical detachment energies (two thirds of them of metal halides' closed-shell anions), ωB97M-V is off by a mean of 0.13 eV (2.7%), but that is too few to judge. It gave no value for 1 more. Its mean signed error is -2.0%, and its largest is 0.22 eV. Its differences between related molecules are 17% off, and 5 of the 5 that are clearly not zero have the right sign. The other methods' mean errors are PBE0-D3(BJ) 11.1% on 14, r²SCAN-D4 15.0% on 14, B2GP-PLYP-D3(BJ) 5.4% on 14, CCSD(T) 1.2% on 14.", "On 16 measured thresholds of dissociative ionisation (of halomethanes, three hydrides and three carbonyls), ωB97M-V is off by a mean of 0.25 eV (2.1%), which passes the limit of 3% that was set beforehand, as do its trends. It had no case like this one, so this counts as unchecked.", "Vertical affinities and the other thresholds have no check of their own."], "check_of_the_search": "120 of these molecules, of up to 25 atoms, were drawn at random and calculated again from other starts, with twice the search. Of 63 main-group ones, 59 kept their ionisation energies and adiabatic affinity within 0.05 eV (about 0.5% of an ionisation energy), and in 1 a value changed by over 0.2 eV or only one search found the ion. Of 57 with a transition metal, 54 kept their ionisation energies and adiabatic affinity within 0.05 eV (about 0.5% of an ionisation energy), and in none a value changed by over 0.2 eV or only one search found the ion.", "check_in_a_second_code": "Psi4 1.11 repeated ωB97M-V's single points for 56 small molecules drawn at random, from its own first guess and with no search for the electronic state. Of 99 adiabatic ionisation energies and affinities, 88 agree within 0.02 eV (about 0.2% of an ionisation energy, or 1% of an affinity), and 9 differ by over 0.1 eV. In 8 of those Psi4's total energies are the higher, as they would be if it stopped in a higher state. The median difference is 0.3 meV. ", "ionisation": {"vertical_ionisation_energy": {"eV": {"ωB97M-V": 11.94, "PBE0-D3(BJ)": 11.73, "r²SCAN-D4": 11.42, "B2GP-PLYP-D3(BJ)": 12.05}, "agreement": "They agree on its sign, and span 0.63 eV (5% of ωB97M-V's).", "of_which_eV": {"spin–orbit": 0.0}}, "adiabatic_ionisation_energy": {"the_ion_is": "loosely held pieces", "eV": {"ωB97M-V": 10.55, "PBE0-D3(BJ)": 10.26, "r²SCAN-D4": 10.2, "B2GP-PLYP-D3(BJ)": 10.68}, "agreement": "They agree on its sign, and span 0.48 eV (5% of ωB97M-V's).", "of_which_eV": {"zero-point": -0.15, "spin–orbit": -0.01}}, "the_ion's_relaxation_from_the_neutral's_structure_in_ωB97M-V_eV": -1.24, "the_orbital_that_is_emptied_in_ωB97M-V": {"percent_on": {"O 2p": 62, "H 1s": 21, "C 2p": 11}, "rms_radius_Å": 1.5, "without_that_electron_it_is_a": "doublet"}, "notes": ["TaF5(OMe2)⁺ has 1 stretched or broken Ta–O bond (4.53 Å). Without the long bond, its pieces are TaF5 (Hirshfeld charge +0.10) and C2H6O (Hirshfeld charge +0.90).", "A spectrum is unlikely to show the adiabatic value, since that form is so unlike the neutral, and a barrier may lie between them.", "In the search's def2-SVP, the lowest form with the neutral's bonds is a doublet 0.1 eV higher, which may not be a minimum."]}, "attachment": {"adiabatic_electron_affinity": {"eV": {"ωB97M-V": 0.51, "PBE0-D3(BJ)": 0.36, "r²SCAN-D4": 0.16, "B2GP-PLYP-D3(BJ)": 0.36}, "agreement": "They agree on its sign, and span 0.35 eV (69% of ωB97M-V's).", "of_which_eV": {"zero-point": 0.07, "spin–orbit": 0.03}}, "anion's_vertical_detachment_energy": {"eV": {"ωB97M-V": 1.39, "PBE0-D3(BJ)": 1.26, "r²SCAN-D4": 1.02, "B2GP-PLYP-D3(BJ)": 1.21}, "agreement": "They agree on its sign, and span 0.37 eV (27% of ωB97M-V's).", "of_which_eV": {"spin–orbit": 0.07}}, "the_extra_electron's_orbital_in_the_relaxed_anion_in_ωB97M-V": {"percent_on": {"Ta 5d": 73, "F 2p": 18, "beyond the free atoms' filled and partly filled shells": 9}, "rms_radius_Å": 1.4, "without_that_electron_it_is_a": "singlet"}, "notes": ["At the neutral's structure, TaF5(OMe2)⁻ isn't bound in these calculations, so no vertical affinity is given.", "With its dipole of 5.4 D in ωB97M-V, the neutral may hold an electron very weakly at its own structure, farther out than these bases reach."]}, "breaking": {"a_threshold_is": "The least energy that an electron has to bring, for two parts at rest in their lowest forms. An ion can appear later than that, since no barrier or rate of breaking is calculated, and attachment happens only at the molecule's resonances, which aren't calculated either. A negative threshold means that the step gives out energy. To break a bond into neutrals or an ion pair, an electron usually has to excite the molecule first, which can take several eV more than the energy given. Only the breaks that are listed were calculated, and another, such as one within a ligand or the loss of H2 or HX, may need less.", "breaks": [{"parts": [{"species": "TaF4(OMe2)", "name": "(dimethyl ether)tetrafluorotantalum", "spins": {"TaF4(OMe2)": "doublet", "TaF4(OMe2)⁺": "singlet", "TaF4(OMe2)⁻": "singlet"}, "in_ωB97M-V_eV": {"adiabatic ionisation energy": 6.29}, "notes": ["TaF4(OMe2)⁻ has 1 stretched or broken Ta–O bond (5.11 Å). Without the long bond, its pieces are TaF4 (Hirshfeld charge -0.91) and C2H6O (Hirshfeld charge -0.09).", "In the search's def2-SVP, the lowest form with the neutral's bonds is a triplet 1.0 eV higher, which may not be a minimum."]}, {"species": "F", "name": "fluorine atom", "spins": {"F": "doublet", "F⁺": "triplet", "F⁻": "singlet"}, "in_ωB97M-V_eV": {"adiabatic ionisation energy": 17.43, "adiabatic electron affinity": 3.34}}], "thresholds": [{"bond dissociation energy at 0 K": "TaF5(OMe2) → TaF4(OMe2) + F", "eV": {"ωB97M-V": 6.28, "PBE0-D3(BJ)": 6.16, "r²SCAN-D4": 6.41, "B2GP-PLYP-D3(BJ)": 6.36}, "agreement": "They agree on its sign, and span 0.25 eV (4% of ωB97M-V's).", "of_which_eV": {"zero-point": -0.09, "spin–orbit": -0.02}}, {"dissociative ionisation": "e⁻ + TaF5(OMe2) → TaF4(OMe2)⁺ + F + 2 e⁻", "eV": {"ωB97M-V": 12.57, "PBE0-D3(BJ)": 12.38, "r²SCAN-D4": 12.54, "B2GP-PLYP-D3(BJ)": 12.53}, "agreement": "They agree on its sign, and span 0.19 eV (2% of ωB97M-V's).", "of_which_eV": {"zero-point": -0.05, "spin–orbit": -0.03}, "dissociation_energy_of_TaF5(OMe2)⁺_into_these_in_ωB97M-V_eV": 2.02}, {"dissociative ionisation": "e⁻ + TaF5(OMe2) → TaF4(OMe2) + F⁺ + 2 e⁻", "eV": {"ωB97M-V": 23.71, "PBE0-D3(BJ)": 23.59, "r²SCAN-D4": 23.94, "B2GP-PLYP-D3(BJ)": 23.73}, "agreement": "They agree on its sign, and span 0.35 eV (1% of ωB97M-V's).", "of_which_eV": {"zero-point": -0.09, "spin–orbit": -0.01}, "dissociation_energy_of_TaF5(OMe2)⁺_into_these_in_ωB97M-V_eV": 13.16}, {"dissociative attachment": "e⁻ + TaF5(OMe2) → TaF4(OMe2)⁻ (as loosely held pieces) + F", "eV": {"ωB97M-V": 4.92, "PBE0-D3(BJ)": 4.93, "r²SCAN-D4": 5.29, "B2GP-PLYP-D3(BJ)": 5.07}, "agreement": "They agree on its sign, and span 0.37 eV (8% of ωB97M-V's).", "of_which_eV": {"zero-point": -0.16, "spin–orbit": 0.0}, "dissociation_energy_of_TaF5(OMe2)⁻_into_these_in_ωB97M-V_eV": 5.44}, {"dissociative attachment": "e⁻ + TaF5(OMe2) → TaF4(OMe2) + F⁻", "eV": {"ωB97M-V": 2.95, "PBE0-D3(BJ)": 2.94, "r²SCAN-D4": 3.13, "B2GP-PLYP-D3(BJ)": 3.01}, "agreement": "They agree on its sign, and span 0.19 eV (6% of ωB97M-V's).", "of_which_eV": {"zero-point": -0.09, "spin–orbit": -0.01}, "dissociation_energy_of_TaF5(OMe2)⁻_into_these_in_ωB97M-V_eV": 3.46}, {"ion pair": "e⁻ + TaF5(OMe2) → TaF4(OMe2)⁺ + F⁻ + e⁻", "eV": {"ωB97M-V": 9.24, "PBE0-D3(BJ)": 9.16, "r²SCAN-D4": 9.25, "B2GP-PLYP-D3(BJ)": 9.18}, "agreement": "They agree on its sign, and span 0.09 eV (1% of ωB97M-V's).", "of_which_eV": {"zero-point": -0.05, "spin–orbit": -0.02}}]}, {"parts": [{"species": "TaF5", "name": "tantalum pentafluoride", "spins": {"TaF5": "singlet", "TaF5⁺": "doublet", "TaF5⁻": "doublet"}, "in_ωB97M-V_eV": {"adiabatic ionisation energy": 13.36, "adiabatic electron affinity": 1.2}}, {"species": "Me2O", "name": "dimethyl ether", "spins": {"Me2O": "singlet", "Me2O⁺": "doublet"}, "in_ωB97M-V_eV": {"adiabatic ionisation energy": 9.73}, "notes": ["No form of Me2O⁻ was found that holds its electron and lies less than 1 eV above Me2O, in ωB97X-D3(BJ) and without zero-point energy."]}], "thresholds": [{"bond dissociation energy at 0 K": "TaF5(OMe2) → TaF5 + Me2O", "eV": {"ωB97M-V": 1.15, "PBE0-D3(BJ)": 1.0, "r²SCAN-D4": 1.07, "B2GP-PLYP-D3(BJ)": 1.19}, "agreement": "They agree on its sign, and span 0.19 eV (17% of ωB97M-V's).", "of_which_eV": {"zero-point": -0.08, "spin–orbit": -0.02}}, {"dissociative ionisation": "e⁻ + TaF5(OMe2) → TaF5⁺ + Me2O + 2 e⁻", "eV": {"ωB97M-V": 14.51, "PBE0-D3(BJ)": 14.27, "r²SCAN-D4": 14.4, "B2GP-PLYP-D3(BJ)": 14.57}, "agreement": "They agree on its sign, and span 0.30 eV (2% of ωB97M-V's).", "of_which_eV": {"zero-point": -0.1, "spin–orbit": -0.05}, "dissociation_energy_of_TaF5(OMe2)⁺_into_these_in_ωB97M-V_eV": 3.96}, {"dissociative ionisation": "e⁻ + TaF5(OMe2) → TaF5 + Me2O⁺ + 2 e⁻", "eV": {"ωB97M-V": 10.88, "PBE0-D3(BJ)": 10.59, "r²SCAN-D4": 10.54, "B2GP-PLYP-D3(BJ)": 11.01}, "agreement": "They agree on its sign, and span 0.47 eV (4% of ωB97M-V's).", "of_which_eV": {"zero-point": -0.18, "spin–orbit": -0.02}, "dissociation_energy_of_TaF5(OMe2)⁺_into_these_in_ωB97M-V_eV": 0.33}, {"dissociative attachment": "e⁻ + TaF5(OMe2) → TaF5⁻ + Me2O", "eV": {"ωB97M-V": -0.05, "PBE0-D3(BJ)": -0.1, "r²SCAN-D4": 0.04, "B2GP-PLYP-D3(BJ)": 0.09}, "agreement": "They disagree on its sign, and span 0.19 eV.", "of_which_eV": {"zero-point": -0.13, "spin–orbit": 0.0}, "dissociation_energy_of_TaF5(OMe2)⁻_into_these_in_ωB97M-V_eV": 0.46}, {"ion pair": "e⁻ + TaF5(OMe2) → TaF5⁻ + Me2O⁺ + e⁻", "eV": {"ωB97M-V": 9.68, "PBE0-D3(BJ)": 9.49, "r²SCAN-D4": 9.5, "B2GP-PLYP-D3(BJ)": 9.91}, "agreement": "They agree on its sign, and span 0.42 eV (4% of ωB97M-V's).", "of_which_eV": {"zero-point": -0.23, "spin–orbit": 0.0}}]}], "notes": ["In ωB97M-V the lowest dissociative ionisation here is e⁻ + TaF5(OMe2) → TaF5 + Me2O⁺ + 2 e⁻, at 10.88 eV. It's the lowest in the other methods too.", "In ωB97M-V the lowest dissociative attachment here is e⁻ + TaF5(OMe2) → TaF5⁻ + Me2O, at -0.05 eV. It's the lowest in the other methods too."]}, "structures": [{"species": "TaF5(OMe2)", "spin": "singlet", "in_ωB97X-D3(BJ)": {"parts": [{"part": "Ta", "count": 1, "Hirshfeld_charge_e": 0.88}, {"part": "F", "count": 4, "distances_Å": {"Ta–F": 1.887}, "Hirshfeld_charge_e": -0.24}, {"part": "F", "count": 1, "distances_Å": {"Ta–F": 1.852}, "Hirshfeld_charge_e": -0.2}, {"part": "OMe2", "count": 1, "distances_Å": {"Ta–O": 2.228}, "Hirshfeld_charge_e": 0.28}], "angles_degrees": {"F–Ta–F": [88, 89, 90, 98, 164], "F–Ta–O": [82, 83, 179]}, "zero_point_energy_eV": 2.566, "atoms_Å": "Ta 0.000 0.000 0.000; F 0.655 -1.597 -0.764; F -0.893 1.638 0.309; F 1.283 0.947 -1.017; F -1.555 -0.899 0.580; F 0.942 -0.072 1.593; C -2.440 0.686 -1.965; O -1.144 0.068 -1.911; C -0.463 0.039 -3.176; H -3.039 0.185 -2.740; H -2.332 1.758 -2.189; H -2.908 0.552 -0.983; H 0.453 -0.546 -3.041; H -0.214 1.065 -3.489; H -1.115 -0.446 -3.917"}}, {"species": "TaF5(OMe2)⁺", "spin": "doublet", "⟨S²⟩_in_ωB97M-V": 0.75, "starts_relaxed": {"by the learned potential": 20, "by DFT": 3}, "in_ωB97X-D3(BJ)": {"parts": [{"part": "Ta", "count": 1, "Hirshfeld_charge_e": 1.07, "Hirshfeld_spin": 0.0}, {"part": "F", "count": 2, "distances_Å": {"Ta–F": 1.836}, "Hirshfeld_charge_e": -0.17, "Hirshfeld_spin": 0.0}, {"part": "F", "count": 1, "distances_Å": {"Ta–F": 1.867}, "Hirshfeld_charge_e": -0.2, "Hirshfeld_spin": 0.0}, {"part": "F", "count": 1, "distances_Å": {"Ta–F": 1.932}, "Hirshfeld_charge_e": -0.26, "Hirshfeld_spin": 0.0}, {"part": "F", "count": 1, "distances_Å": {"Ta–F": 1.85}, "Hirshfeld_charge_e": -0.18, "Hirshfeld_spin": 0.0}, {"part": "OMe2", "count": 1, "distances_Å": {"Ta–O": 4.534}, "Hirshfeld_charge_e": 0.9, "Hirshfeld_spin": 0.99}], "angles_degrees": {"F–Ta–F": [84, 89, 90, 94, 118, 121, 174], "F–Ta–O": [27, 59, 92, 112, 147]}, "zero_point_energy_eV": 2.42, "atoms_Å": "Ta 0.000 0.000 0.000; F -1.261 -1.334 -0.027; F 0.534 0.638 1.636; F 0.534 0.840 -1.579; F -1.421 1.308 -0.036; F 1.423 -1.172 -0.147; C -3.568 3.173 -1.035; O -2.746 2.903 -2.142; C -1.465 3.481 -2.238; H -3.255 2.403 -0.284; H -4.606 2.980 -1.337; H -3.372 4.174 -0.620; H -1.446 3.984 -3.227; H -0.760 2.628 -2.317; H -1.244 4.154 -1.400"}}, {"species": "TaF5(OMe2)⁻", "spin": "doublet", "⟨S²⟩_in_ωB97M-V": 0.75, "starts_relaxed": {"by the learned potential": 20, "by DFT": 3}, "in_ωB97X-D3(BJ)": {"parts": [{"part": "Ta", "count": 1, "Hirshfeld_charge_e": 0.55, "Hirshfeld_spin": 0.8}, {"part": "F", "count": 1, "distances_Å": {"Ta–F": 1.925}, "Hirshfeld_charge_e": -0.3, "Hirshfeld_spin": 0.0}, {"part": "F", "count": 1, "distances_Å": {"Ta–F": 1.946}, "Hirshfeld_charge_e": -0.3, "Hirshfeld_spin": 0.0}, {"part": "F", "count": 2, "distances_Å": {"Ta–F": 2.015}, "Hirshfeld_charge_e": -0.36, "Hirshfeld_spin": 0.06}, {"part": "F", "count": 1, "distances_Å": {"Ta–F": 1.953}, "Hirshfeld_charge_e": -0.33, "Hirshfeld_spin": 0.05}, {"part": "OMe2", "count": 1, "distances_Å": {"Ta–O": 2.309}, "Hirshfeld_charge_e": 0.1, "Hirshfeld_spin": 0.04}], "angles_degrees": {"F–Ta–F": [90, 92, 98, 101, 160, 176], "F–Ta–O": [78, 82, 88, 176]}, "zero_point_energy_eV": 2.495, "atoms_Å": "Ta 0.000 0.000 0.000; F 0.284 -1.899 -0.138; F -0.590 1.802 -0.439; F 1.700 0.320 -1.034; F -1.763 -0.342 0.913; F 0.879 0.399 1.697; C -2.483 -0.103 -1.994; O -1.075 -0.324 -2.017; C -0.438 0.271 -3.144; H -2.943 -0.554 -2.892; H -2.692 0.980 -1.961; H -2.863 -0.569 -1.077; H 0.636 0.071 -3.043; H -0.602 1.362 -3.136; H -0.842 -0.170 -4.073"}}], "run_times": ["ωB97X-D3(BJ) relaxations of a neutral species, with its vibrations, and its single points in four functionals and with spin–orbit coupling, and its ions at that structure, its Hartree–Fock orbitals and its dipole in small fields, in PySCF, 3 runs (6 to 15 atoms): 746 to 1,340 s each on 8 vCPUs (AMD EPYC).", "search over the ions' shapes, conformers and spins, with the learned potential OrbMol-v2, 4 runs (6 to 15 atoms): 24 to 121 s each on 4 vCPUs (AMD EPYC).", "ωB97X-D3(BJ) relaxations of a cation, with its vibrations, and its single points in four functionals and with spin–orbit coupling, in PySCF, 3 runs (6 to 15 atoms): 692 to 2,244 s each on 8 vCPUs (AMD EPYC, Intel Xeon).", "ωB97X-D3(BJ) relaxations of an anion, with its vibrations, and its single points in four functionals and with spin–orbit coupling, in PySCF, 3 runs (6 to 15 atoms): 844 to 1,715 s each on 8 vCPUs (AMD EPYC).", "ωB97X-D3(BJ) relaxations of a cation, with a single point in ωB97M-V, in PySCF (15 atoms): 111 s on 8 vCPUs (AMD EPYC).", "search over shapes, conformers and spins, with the learned potential OrbMol-v2 (14 atoms): 57 s on 4 vCPUs (AMD EPYC).", "ωB97X-D3(BJ) relaxations of a neutral species, with its vibrations, and its single points in four functionals and with spin–orbit coupling, and its ions at that structure, its Hartree–Fock orbitals and its dipole in small fields, in PySCF, 2 runs (1 to 9 atoms): 14 to 190 s each on 4 vCPUs (AMD EPYC).", "ωB97X-D3(BJ) relaxations of a cation, with its vibrations, and its single points in four functionals and with spin–orbit coupling, in PySCF, 2 runs (1 to 9 atoms): 10 to 198 s each on 4 vCPUs (AMD EPYC).", "ωB97X-D3(BJ) relaxations of an anion, with its vibrations, and its single points in four functionals and with spin–orbit coupling, in PySCF (1 atoms): 13 s on 4 vCPUs (AMD EPYC).", "ωB97X-D3(BJ) relaxations of an anion, in PySCF (9 atoms): 27 s on 4 vCPUs (AMD EPYC)."]}